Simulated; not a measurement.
{"material": "amorphous SiO₂/largely crystalline HfO₂ with an oxide layer of 75% Ca and 25% V", "family": "dipole layers between amorphous silica and largely crystalline hafnia", "design": {"dopant": "Ca", "codopant": "V", "share": 25}, "added_cations_1e14_per_cm2": {"Ca": 5.44, "V": 1.81}, "method": "Learned potentials made this structure. NEP89 quenched the two films, and PET-MAD relaxed them, and then, with every mass set to 25 u, melted the middle of the stack at 5000 K, held it at 3200 K for 4.5 ps, cooled it to 1400 K in 9 ps and then to 100 K, and relaxed it. r²SCAN at 500 eV (PAW, Γ point, dipole correction) then relaxed it for up to 12 steps, towards 0.12 eV/Å. Atoms tagged 0 stayed where the potentials put them, and those tagged 2 moved as one body. The undoped stacks' and crystalline oxides' values were calculated beforehand in the DFT code, with the same PAW files. A threshold shift is the vacuum step of a blank, which is the same stack with a layer of HfO₂, less this stack's.", "check_against_measurements": "This method missed its check: for six elements, differences between mean shifts were 0.32 V off, where 0.25 was allowed and predicting no change gives 0.44. That supports a large change's direction, and not its size. The other quantities are unchecked. No measured shift was compared for Ca. No measured shift was compared for V.", "limits": "There is no silicon channel, gate metal or fixed charge, and the layer was put at the interface by hand. The potentials have no explicit long-range electrostatics. PET-MAD's energies favour large dipoles more than r²SCAN's do, so it probably exaggerates differences between layers. The slab's free faces can set its gap. The melt's height is fixed by an assumed volume for each oxide, which the added thickness mostly repeats.", "note": "This is one small glass. Its step scatters from glass to glass by 0.6 to 1.2 V, depending on the layer, so only the mean of many is a prediction. A state's shares are as the DFT code divides it among the atoms, and another division would give other shares.", "zero_of_the_shifts": "The blank only adds HfO₂ to HfO₂, which should shift nothing, yet its vacuum step lies 0.26 ± 0.05 V from that of the stack with no layer, for an unknown cause. So the zero of these shifts is unsure by about that much, and those from the blank were mostly more negative than the measured ones.", "threshold_shift_of_all_cells_V": {"mean": -0.585, "standard_error": 0.078, "cells": 127, "mean_from_the_stack_with_no_layer": -0.326}, "r2SCAN": {"vacuum_step_hafnia_less_silica_eV": -1.586, "slab_gap_eV": 2.406, "highest_filled_state_shares": {"O": 0.95, "Si": 0.02, "Hf": 0.0, "Ca": 0.02, "V": 0.0}, "lowest_empty_state_shares": {"O": 0.28, "Si": 0.0, "Hf": 0.03, "Ca": 0.0, "V": 0.68}, "threshold_shift_V": 0.086, "largest_force_left_eV_per_angstrom": 0.293, "dopants": {"Ca": {"effective_coordination_number": 4.29, "oxygen_bond_angstrom": 2.323, "share_of_its_oxygens_on_Si": 0.8, "share_of_its_oxygens_on_Hf": 0.13}, "V": {"effective_coordination_number": 3.86, "oxygen_bond_angstrom": 1.71, "share_of_its_oxygens_on_Si": 0.25, "share_of_its_oxygens_on_Hf": 0.5}}, "Si_O_Si_bridges": 39, "oxygens_on_one_Si": 18, "O_O_bonds": 0}, "structure_from_the_learned_potentials": {"cell_angstrom": [10.5, 10.5, 29.0], "elements": "O Si O O O O Si O O O Si O O O Si O O Si O Si O Si O O O Si O Si Si O Si Si O O O O Si O O O O O Si O O O O O Si Si Si Si O O O O O O O O Si O O Si Si Si O O Si O Si O O Hf O Hf Hf Hf Hf O Hf O Hf Hf O O Hf O Hf O Hf O Hf O O Hf O O O Hf O Hf O O O O O O O O O O Hf O O O O O O O O O O O Hf Hf Hf O Hf O O Hf O O O O Hf O Hf O Hf O O O O O O O O O O O O Ca Ca Ca Ca V V Ca O Ca O", "tags": "0101000010011010010001010111010000100011110111101101010110111110100100111122112212211212121122221111122122211221212221111222122111121211122221211111111111111111111", "positions_angstrom": [[2.121, 7.28, 5.237], [6.447, 8.481, 9.993], [10.264, 1.556, 7.972], [5.026, 1.234, 16.634], [2.691, 8.242, 7.726], [8.355, 8.876, 6.792], [4.831, 10.38, 6.121], [0.05, 10.174, 6.011], [5.581, 2.766, 12.776], [6.27, 8.581, 8.359], [0.687, 0.964, 6.748], [4.051, 5.307, 15.838], [1.539, 2.678, 9.78], [10.127, 7.461, 5.608], [2.54, 8.595, 16.608], [0.096, 8.623, 8.024], [5.405, 4.219, 6.387], [4.446, 3.799, 12.228], [1.073, 3.748, 7.577], [0.381, 2.865, 8.731], [3.674, 9.359, 5.542], [8.914, 4.522, 10.497], [3.021, 3.514, 5.714], [7.761, 9.186, 10.694], [0.8, 4.905, 5.253], [6.35, 1.309, 15.742], [5.049, 4.914, 11.225], [2.383, 1.838, 10.864], [0.868, 6.426, 5.821], [3.382, 2.904, 11.479], [1.425, 3.586, 6.002], [3.498, 0.993, 8.343], [4.831, 1.484, 5.647], [4.603, 10.494, 7.713], [4.463, 0.357, 12.326], [6.742, 6.724, 6.63], [9.913, 8.779, 6.562], [4.023, 2.496, 7.945], [3.216, 0.782, 9.904], [0.087, 7.519, 12.249], [7.142, 0.772, 12.096], [9.642, 5.964, 10.242], [6.857, 8.356, 6.874], [1.351, 5.406, 11.774], [2.694, 8.921, 11.769], [9.6, 3.454, 9.488], [7.362, 4.522, 10.019], [1.055, 6.288, 7.439], [0.472, 6.506, 11.031], [6.048, 5.452, 10.059], [1.317, 7.613, 8.329], [8.017, 9.85, 12.199], [0.813, 2.128, 5.598], [2.645, 1.728, 18.234], [2.126, 0.716, 7.491], [4.705, 8.245, 13.141], [3.706, 4.562, 13.455], [6.137, 9.443, 5.878], [9.114, 4.088, 12.032], [1.316, 7.397, 9.91], [4.236, 9.256, 11.972], [1.678, 5.703, 14.709], [1.384, 8.868, 15.584], [5.452, 5.758, 7.0], [5.756, 1.155, 12.829], [3.242, 7.932, 6.209], [4.287, 6.706, 6.393], [5.099, 9.093, 10.594], [4.372, 2.923, 6.402], [5.309, 5.519, 8.607], [2.918, 4.704, 14.888], [6.553, 6.929, 10.421], [4.405, 4.612, 20.177], [6.038, 8.318, 19.591], [2.636, 3.428, 21.742], [4.386, 4.843, 22.228], [6.017, 3.487, 19.663], [9.685, 8.406, 19.608], [4.386, 10.09, 22.241], [6.141, 5.955, 21.948], [1.013, 5.848, 18.411], [9.635, 3.425, 21.746], [0.886, 4.84, 22.228], [0.816, 0.753, 18.505], [7.968, 9.831, 20.113], [2.636, 0.703, 21.945], [7.894, 0.306, 18.291], [4.385, 8.716, 23.713], [7.956, 6.714, 17.366], [7.882, 3.467, 23.7], [4.208, 6.238, 17.565], [0.945, 9.902, 20.069], [9.637, 2.174, 23.33], [2.635, 8.676, 21.758], [4.383, 3.471, 23.699], [0.887, 10.088, 22.241], [0.239, 3.974, 17.576], [6.805, 5.749, 15.665], [0.905, 2.206, 19.919], [2.621, 8.52, 19.674], [8.169, 4.5, 17.361], [7.888, 4.84, 22.231], [0.886, 6.274, 23.759], [9.351, 1.709, 18.643], [4.387, 1.032, 23.758], [6.133, 3.43, 21.744], [6.134, 8.678, 21.758], [0.79, 4.694, 20.065], [6.754, 2.878, 15.451], [0.887, 1.03, 23.76], [0.889, 3.469, 23.698], [9.522, 10.407, 12.445], [2.637, 7.421, 23.337], [2.776, 4.818, 18.239], [7.892, 6.274, 23.761], [9.636, 0.697, 21.95], [6.138, 0.703, 21.947], [8.086, 8.136, 16.134], [6.065, 9.729, 18.214], [6.582, 1.763, 18.776], [0.956, 7.321, 19.894], [9.638, 5.953, 21.943], [9.634, 8.674, 21.756], [4.386, 6.276, 23.757], [4.496, 0.721, 18.47], [7.885, 10.088, 22.243], [6.137, 2.178, 23.328], [4.201, 7.321, 19.518], [2.731, 3.282, 19.617], [7.911, 4.271, 20.062], [4.415, 2.15, 19.888], [2.637, 2.179, 23.327], [5.575, 4.347, 17.77], [2.635, 5.955, 21.943], [5.942, 0.609, 14.356], [0.489, 1.399, 16.457], [9.715, 3.395, 19.588], [7.887, 1.029, 23.763], [9.638, 7.421, 23.337], [0.887, 8.716, 23.713], [6.138, 7.424, 23.339], [2.632, 9.733, 17.891], [7.882, 8.715, 23.714], [10.202, 3.321, 14.745], [7.714, 8.951, 13.48], [6.034, 6.997, 17.932], [9.76, 9.739, 18.084], [4.047, 8.081, 16.273], [2.314, 3.293, 15.527], [9.89, 6.876, 17.93], [1.346, 1.171, 11.857], [7.692, 0.56, 16.269], [4.292, 9.838, 20.092], [10.282, 5.434, 13.507], [0.714, 9.534, 11.25], [2.656, 7.067, 13.044], [9.541, 9.406, 15.066], [6.756, 4.289, 16.467], [0.664, 3.026, 16.075], [6.04, 8.465, 14.881], [7.921, 7.413, 19.405], [9.934, 2.092, 12.57], [2.273, 7.291, 17.69]]}, "structure_after_r2SCAN": {"cell_angstrom": [10.5, 10.5, 29.0], "elements": "O Si O O O O Si O O O Si O O O Si O O Si O Si O Si O O O Si O Si Si O Si Si O O O O Si O O O O O Si O O O O O Si Si Si Si O O O O O O O O Si O O Si Si Si O O Si O Si O O Hf O Hf Hf Hf Hf O Hf O Hf Hf O O Hf O Hf O Hf O Hf O O Hf O O O Hf O Hf O O O O O O O O O O Hf O O O O O O O O O O O Hf Hf Hf O Hf O O Hf O O O O Hf O Hf O Hf O O O O O O O O O O O O Ca Ca Ca Ca V V Ca O Ca O", "tags": "0101000010011010010001010111010000100011110111101101010110111110100100111122112212211212121122221111122122211221212221111222122111121211122221211111111111111111111", "positions_angstrom": [[2.121, 7.28, 5.237], [6.526, 8.545, 9.948], [10.264, 1.556, 7.972], [5.627, 1.248, 16.45], [2.691, 8.242, 7.726], [8.355, 8.876, 6.792], [4.831, 10.38, 6.121], [0.05, 10.174, 6.011], [5.647, 2.795, 12.715], [6.27, 8.581, 8.359], [0.687, 0.964, 6.748], [4.387, 5.282, 15.598], [1.404, 2.532, 9.894], [10.127, 7.461, 5.608], [3.225, 8.476, 16.357], [0.096, 8.623, 8.024], [5.405, 4.219, 6.387], [4.565, 3.841, 12.105], [1.073, 3.748, 7.577], [0.381, 2.865, 8.731], [3.674, 9.359, 5.542], [9.001, 4.651, 10.537], [3.021, 3.514, 5.714], [7.901, 9.288, 10.394], [0.8, 4.905, 5.253], [6.904, 1.213, 15.492], [5.218, 5.02, 11.24], [2.525, 1.887, 10.88], [0.868, 6.426, 5.821], [3.613, 3.027, 11.11], [1.425, 3.586, 6.002], [3.498, 0.993, 8.343], [4.831, 1.484, 5.647], [4.603, 10.494, 7.713], [4.568, 0.408, 12.337], [6.742, 6.724, 6.63], [9.913, 8.779, 6.562], [4.023, 2.496, 7.945], [3.189, 0.732, 9.894], [0.202, 7.864, 12.306], [7.198, 0.874, 11.757], [9.687, 6.133, 10.41], [6.857, 8.356, 6.874], [1.337, 5.633, 11.987], [2.839, 8.949, 11.811], [9.69, 3.624, 9.48], [7.475, 4.639, 9.972], [1.055, 6.288, 7.439], [0.514, 6.724, 11.173], [6.14, 5.535, 10.022], [1.317, 7.613, 8.329], [8.176, 10.036, 11.828], [0.813, 2.128, 5.598], [3.279, 1.611, 18.032], [2.126, 0.716, 7.491], [4.895, 8.267, 13.113], [3.696, 4.53, 13.277], [6.137, 9.443, 5.878], [9.195, 4.17, 12.06], [1.352, 7.468, 9.927], [4.381, 9.299, 11.994], [1.842, 5.557, 14.895], [2.18, 8.613, 15.19], [5.452, 5.758, 7.0], [5.919, 1.195, 12.691], [3.242, 7.932, 6.209], [4.287, 6.706, 6.393], [5.232, 9.199, 10.607], [4.372, 2.923, 6.402], [5.309, 5.519, 8.607], [3.165, 4.646, 14.804], [6.627, 7.009, 10.403], [5.065, 4.546, 19.915], [6.706, 8.232, 19.312], [3.288, 3.334, 21.485], [5.038, 4.749, 21.971], [6.666, 3.417, 19.398], [10.325, 8.298, 19.353], [5.038, 9.996, 21.984], [6.792, 5.861, 21.69], [1.642, 5.751, 18.13], [10.287, 3.331, 21.489], [1.538, 4.746, 21.971], [1.449, 0.65, 18.276], [8.587, 9.738, 19.854], [3.288, 0.609, 21.688], [8.539, 0.23, 18.022], [5.037, 8.622, 23.456], [8.641, 6.602, 17.043], [8.534, 3.373, 23.443], [4.873, 6.145, 17.321], [1.596, 9.792, 19.821], [10.289, 2.08, 23.073], [3.287, 8.583, 21.501], [5.034, 3.377, 23.442], [1.539, 9.994, 21.984], [0.753, 3.884, 17.412], [7.031, 5.58, 15.182], [1.552, 2.098, 19.695], [3.263, 8.411, 19.407], [8.774, 4.583, 16.787], [8.54, 4.746, 21.974], [1.537, 6.181, 23.502], [9.98, 1.605, 18.448], [5.038, 0.938, 23.501], [6.785, 3.336, 21.487], [6.785, 8.584, 21.501], [1.445, 4.603, 19.82], [7.387, 2.762, 15.144], [1.538, 0.936, 23.502], [1.541, 3.375, 23.441], [9.684, 10.615, 11.986], [3.288, 7.328, 23.08], [3.398, 4.72, 18.013], [8.543, 6.18, 23.504], [10.288, 0.603, 21.693], [6.79, 0.609, 21.69], [8.897, 7.567, 15.414], [6.707, 9.651, 17.96], [7.234, 1.689, 18.546], [1.616, 7.212, 19.64], [10.289, 5.859, 21.686], [10.286, 8.58, 21.499], [5.038, 6.182, 23.5], [5.143, 0.648, 18.253], [8.536, 9.994, 21.986], [6.788, 2.084, 23.071], [4.875, 7.234, 19.221], [3.364, 3.19, 19.371], [8.563, 4.202, 19.764], [5.069, 2.092, 19.653], [3.289, 2.085, 23.07], [6.189, 4.284, 17.478], [3.287, 5.861, 21.686], [6.357, 0.593, 14.124], [1.017, 1.317, 16.282], [10.383, 3.287, 19.375], [8.538, 0.935, 23.506], [10.29, 7.327, 23.08], [1.538, 8.622, 23.456], [6.79, 7.33, 23.082], [3.204, 9.627, 17.607], [8.533, 8.621, 23.457], [10.577, 3.224, 14.596], [7.952, 9.08, 13.089], [6.73, 6.948, 17.576], [10.367, 9.626, 17.852], [4.755, 7.984, 16.116], [2.75, 3.148, 15.369], [10.516, 6.817, 17.726], [1.695, 1.261, 12.062], [8.207, 0.401, 16.009], [4.922, 9.745, 19.84], [10.357, 5.41, 13.692], [1.036, 9.742, 11.005], [2.762, 7.275, 13.309], [9.981, 9.034, 14.145], [7.248, 4.224, 16.07], [1.103, 2.933, 15.892], [6.549, 8.115, 14.538], [8.555, 7.323, 19.13], [10.209, 2.224, 12.448], [2.918, 7.193, 17.441]]}, "run_times": ["melt and quench of 2 cells with the learned potential PET-MAD, 64 runs (163 atoms): 2,409 to 5,309 s each on 4 vCPUs (AMD EPYC, Intel Xeon).", "r²SCAN relaxation, 127 runs (163 atoms): 123 to 1,104 s each on 16 vCPUs (AMD EPYC, Intel Xeon).", "HSE06 single point, 4 runs (163 atoms): 705 to 958 s each on 16 vCPUs (AMD EPYC, Intel Xeon)."]}